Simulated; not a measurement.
{"formula": "HfTi5In2", "space_group": "I4/mmm", "property": "altermagnetism and spin splitting", "method": {"name": "r²SCAN", "program": "dft", "known_error": "Its classing of a given order agreed with a second analysis for all 137 antiferromagnets in our tests, so it is as sure as the calculated order and structure."}, "notes": ["The values leave out spin–orbit coupling.", "The remaining notes are on the crystal's structure and ground state.", "r²SCAN can give a metal moments that are too large, or that the real one lacks, and can choose the wrong order."], "caution": "The crystal's structure or ground state is in some doubt; see the notes after the results.", "values": {"is_altermagnet": false, "largest_spin_moment_within_a_sphere_μB": 1.09}, "structure": {"cell": {"a": 4.771, "c": 13.3}, "sites": [["Hf", "2a", 0, 0, 0], ["Ti", "2b", 0, 0, 0.5], ["Ti", "8g", 0, 0.5, 0.1208], ["In", "4e", 0, 0, 0.2501]], "relaxed_in": "r²SCAN", "starting_structure": "a calculated one from the Alexandria database"}, "ground_state": {"method": "r²SCAN", "program": "dft", "energy_above_hull_meV_per_atom": 79, "magnetic_order": "antiferromagnetic", "kind_of_order_is_decided_in_this_method": false}, "notes_on_the_results": {"notes": ["In the calculated order, spins are parallel out to 6.75 Å, and opposed in all of the Ti1–Ti1 pairs at 7.46 Å and in none at 9.54 Å. An element's sites are numbered as they come in the structure. The real crystal's pattern can be another.", "It isn't an altermagnet, since a translation takes one spin's atoms to the other's, which makes the two spins' bands the same at every k-point. None of the orders that were searched is one.", "The remaining notes are on the crystal's structure and ground state.", "The magnetic order is undecided, since the lowest states are too close to rank with confidence."]}}